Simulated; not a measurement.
{"material": "amorphous Nb₁O₁.₈₂N₀.₄₅ on 4H-SiC", "family": "amorphous insulators on GaN and silicon carbide", "design": {"channel": "4H-SiC", "host": "Nb", "guest": null, "share": 0.4, "nitrogen": 0.2}, "what": "one periodic stack of amorphous Nb₁O₁.₈₂N₀.₄₅ and 4H-SiC(0001), with two interfaces", "formula": "Nb29C120H24N15O62Si120", "method": "Quenched from the melt with the learned potential PET-MAD, and partly relaxed in r²SCAN with the channel's inner planes held. The barriers use this stack's line-up, HSE06 edges for the channel, and dielectric-dependent PBE0 edges for the vibrating glass. The channel is two mirrored halves, whose backs are capped with hydrogen and face each other across a gap.", "check_against_measurements": {"summary": "Barriers for holes were compared with 18 photoemission values from three groups, mostly of simple oxides on GaN. A change of insulator within one group's values was 0.63 eV off, against 1.03 eV for predicting no change, but among the metal oxides alone it was hardly better than predicting no change. Barriers for electrons failed the same check (1.6 eV off, no better than no change), and oxynitrides, the interface's own dipole and the other properties are unchecked.", "properties": {"barrier for holes": {"bar": "missed, with an error in a change of 0.63 eV, where 0.5 was allowed and predicting no change gives 1.03", "least_change_taken_as_resolved": "0.65 eV"}}, "failed": {"barrier for electrons": "an error in a change of 1.63 eV, against a bar of 0.50 and 1.60 for predicting no change"}}, "known_limit": "Against 12 measured cases on GaN and SiC, ten of this method's conduction edges were within about 0.8 eV, as often high as low. MgO's was about 3 eV too low, and that of an oxide of Al and Ti 1.5 eV too high. So a change in the barrier for electrons between insulators was no better than predicting none.", "caveats": ["By our own rule, a cell is partly crystallised if its cations' strongest Bragg peak is over half a perfect crystal's. Glassy ones have 0.15 to 0.4 of it, and some lie between.", "The hybrid's gaps of these glasses can miss those of real films by about 2 eV either way. Silica's is 9.9 eV against a measured 8.9 (Afanas'ev and Stesmans, 2000), and MgO's barriers on GaN are 2.3 eV for holes and 0.1 for electrons, against a measured 1.2 and 2.8 (Supardan and colleagues, 2019)."], "quench_ps": 13.8, "partly_crystallised": false, "strongest_bragg_peak_of_the_cations": 0.39, "barriers_ev": {"electrons": -0.953, "holes": 1.558}, "r2scan_gap_at_one_k_point_ev": 0.802, "largest_force_left_ev_angstrom": 0.128, "structure_from_learned_potential": {"lattice_angstrom": [[9.228, 5.328, 0.0], [-9.228, 5.328, 0.0], [0.0, 0.0, 45.622]], "sites_fractional": [["Si", 0.9993, 0.5008, 0.5983], ["Si", 0.1646, 0.8292, 0.6012], ["Si", 0.0052, 0.002, 0.6013], ["Si", 0.1658, 0.3322, 0.6012], ["Si", 0.3305, 0.6675, 0.6014], ["Si", 0.3359, 0.1724, 0.6017], ["Si", 0.5042, 0.5025, 0.6016], ["Si", 0.6632, 0.8314, 0.6017], ["Si", 0.5029, 0.0001, 0.6024], ["Si", 0.6672, 0.3354, 0.6007], ["Si", 0.8357, 0.6735, 0.6018], ["Si", 0.8343, 0.1697, 0.601], ["C", 0.1673, 0.667, 0.5858], ["C", 0.3344, 0.0011, 0.5893], ["C", 0.1685, 0.1681, 0.5867], ["C", 0.3343, 0.5011, 0.5884], ["C", 0.499, 0.8335, 0.5873], ["C", 0.5012, 0.3356, 0.5867], ["C", 0.6675, 0.669, 0.587], ["C", 0.834, 0.9999, 0.5888], ["C", 0.6667, 0.1671, 0.5869], ["C", 0.8326, 0.5035, 0.5871], ["C", 0.0025, 0.8357, 0.5867], ["C", 0.0005, 0.3333, 0.5865], ["Si", 0.1672, 0.6671, 0.5451], ["Si", 0.3337, 0.0004, 0.5465], ["Si", 0.1671, 0.1668, 0.5457], ["Si", 0.3336, 0.5002, 0.5463], ["Si", 0.4998, 0.8334, 0.5459], ["Si", 0.5001, 0.3337, 0.5457], ["Si", 0.6668, 0.667, 0.5458], ["Si", 0.8333, 0.9997, 0.5463], ["Si", 0.6663, 0.1664, 0.5458], ["Si", 0.8326, 0.5008, 0.5457], ["Si", 0.0004, 0.8337, 0.5457], ["Si", 0.0, 0.3329, 0.5454], ["C", 0.1667, 0.5, 0.5318], ["C", 0.3333, 0.8333, 0.5318], ["C", 0.1667, 1.0, 0.5318], ["C", 0.3333, 0.3333, 0.5318], ["C", 0.5, 0.6667, 0.5318], ["C", 0.5, 0.1667, 0.5318], ["C", 0.6667, 0.5, 0.5318], ["C", 0.8333, 0.8333, 0.5318], ["C", 0.6667, 1.0, 0.5318], ["C", 0.8333, 0.3333, 0.5318], ["C", 0.0, 0.6667, 0.5318], ["C", 0.0, 0.1667, 0.5318], ["Si", 0.1667, 0.5, 0.4903], ["Si", 0.3333, 0.8333, 0.4903], ["Si", 0.1667, 1.0, 0.4903], ["Si", 0.3333, 0.3333, 0.4903], ["Si", 0.5, 0.6667, 0.4903], ["Si", 0.5, 0.1667, 0.4903], ["Si", 0.6667, 0.5, 0.4903], ["Si", 0.8333, 0.8333, 0.4903], ["Si", 0.6667, 1.0, 0.4903], ["Si", 0.8333, 0.3333, 0.4903], ["Si", 0.0, 0.6667, 0.4903], ["Si", 0.0, 0.1667, 0.4903], ["C", 0.1667, 0.6667, 0.4765], ["C", 0.3333, 0.0, 0.4765], ["C", 0.1667, 0.1667, 0.4765], ["C", 0.3333, 0.5, 0.4765], ["C", 0.5, 0.8333, 0.4765], ["C", 0.5, 0.3333, 0.4765], ["C", 0.6667, 0.6667, 0.4765], ["C", 0.8333, 0.0, 0.4765], ["C", 0.6667, 0.1667, 0.4765], ["C", 0.8333, 0.5, 0.4765], ["C", 0.0, 0.8333, 0.4765], ["C", 0.0, 0.3333, 0.4765], ["Si", 0.1667, 0.6667, 0.4351], ["Si", 0.3333, 0.0, 0.4351], ["Si", 0.1667, 0.1667, 0.4351], ["Si", 0.3333, 0.5, 0.4351], ["Si", 0.5, 0.8333, 0.4351], ["Si", 0.5, 0.3333, 0.4351], ["Si", 0.6667, 0.6667, 0.4351], ["Si", 0.8333, 0.0, 0.4351], ["Si", 0.6667, 0.1667, 0.4351], ["Si", 0.8333, 0.5, 0.4351], ["Si", 0.0, 0.8333, 0.4351], ["Si", 0.0, 0.3333, 0.4351], ["C", 1.0, 0.5, 0.4214], ["C", 0.1667, 0.8333, 0.4214], ["C", 0.0, 0.0, 0.4214], ["C", 0.1667, 0.3333, 0.4214], ["C", 0.3333, 0.6667, 0.4214], ["C", 0.3333, 0.1667, 0.4214], ["C", 0.5, 0.5, 0.4214], ["C", 0.6667, 0.8333, 0.4214], ["C", 0.5, 1.0, 0.4214], ["C", 0.6667, 0.3333, 0.4214], ["C", 0.8333, 0.6667, 0.4214], ["C", 0.8333, 0.1667, 0.4214], ["Si", 1.0, 0.5, 0.3799], ["Si", 0.1667, 0.8333, 0.3799], ["Si", 0.0, 0.0, 0.3799], ["Si", 0.1667, 0.3333, 0.3799], ["Si", 0.3333, 0.6667, 0.3799], ["Si", 0.3333, 0.1667, 0.3799], ["Si", 0.5, 0.5, 0.3799], ["Si", 0.6667, 0.8333, 0.3799], ["Si", 0.5, 1.0, 0.3799], ["Si", 0.6667, 0.3333, 0.3799], ["Si", 0.8333, 0.6667, 0.3799], ["Si", 0.8333, 0.1667, 0.3799], ["C", 0.1667, 0.6667, 0.3661], ["C", 0.3333, 0.0, 0.3661], ["C", 0.1667, 0.1667, 0.3661], ["C", 0.3333, 0.5, 0.3661], ["C", 0.5, 0.8333, 0.3661], ["C", 0.5, 0.3333, 0.3661], ["C", 0.6667, 0.6667, 0.3661], ["C", 0.8333, 0.0, 0.3661], ["C", 0.6667, 0.1667, 0.3661], ["C", 0.8333, 0.5, 0.3661], ["C", 0.0, 0.8333, 0.3661], ["C", 0.0, 0.3333, 0.3661], ["H", 0.1667, 0.6667, 0.3426], ["H", 0.3333, 0.0, 0.3426], ["H", 0.1667, 0.1667, 0.3426], ["H", 0.3333, 0.5, 0.3426], ["H", 0.5, 0.8333, 0.3426], ["H", 0.5, 0.3333, 0.3426], ["H", 0.6667, 0.6667, 0.3426], ["H", 0.8333, 0.0, 0.3426], ["H", 0.6667, 0.1667, 0.3426], ["H", 0.8333, 0.5, 0.3426], ["H", 0.0, 0.8333, 0.3426], ["H", 0.0, 0.3333, 0.3426], ["Si", 0.0021, 0.5066, 0.9996], ["Si", 0.1653, 0.8373, 0.0], ["Si", 0.003, 0.0031, 0.0011], ["Si", 0.1679, 0.3375, 1.0], ["Si", 0.3375, 0.6757, 0.9976], ["Si", 0.333, 0.1715, 0.0001], ["Si", 0.5005, 0.5028, 0.0002], ["Si", 0.6679, 0.8341, 0.0006], ["Si", 0.4993, 0.002, 0.0009], ["Si", 0.6689, 0.3339, 0.001], ["Si", 0.8348, 0.6687, 0.0012], ["Si", 0.8408, 0.1713, 0.001], ["C", 0.17, 0.6722, 0.013], ["C", 0.3324, 0.0038, 0.0137], ["C", 0.1679, 0.1714, 0.0145], ["C", 0.3343, 0.5057, 0.0129], ["C", 0.502, 0.8368, 0.0139], ["C", 0.5018, 0.3357, 0.0135], ["C", 0.6674, 0.6673, 0.0141], ["C", 0.8349, 0.0013, 0.0138], ["C", 0.6694, 0.1675, 0.0135], ["C", 0.8338, 0.5011, 0.0142], ["C", 0.0005, 0.8355, 0.0146], ["C", 0.0038, 0.3404, 0.014], ["Si", 0.1677, 0.6676, 0.0547], ["Si", 0.3327, 0.0004, 0.0551], ["Si", 0.167, 0.1676, 0.0554], ["Si", 0.3332, 0.5014, 0.0547], ["Si", 0.4998, 0.8334, 0.0551], ["Si", 0.5002, 0.3338, 0.0552], ["Si", 0.6666, 0.6665, 0.0553], ["Si", 0.8334, 0.0, 0.0552], ["Si", 0.6672, 0.1666, 0.0552], ["Si", 0.8334, 0.5, 0.0554], ["Si", 0.0003, 0.8337, 0.0556], ["Si", 0.0011, 0.335, 0.0552], ["C", 0.1667, 0.5, 0.0689], ["C", 0.3333, 0.8333, 0.0689], ["C", 0.1667, 1.0, 0.0689], ["C", 0.3333, 0.3333, 0.0689], ["C", 0.5, 0.6667, 0.0689], ["C", 0.5, 0.1667, 0.0689], ["C", 0.6667, 0.5, 0.0689], ["C", 0.8333, 0.8333, 0.0689], ["C", 0.6667, 1.0, 0.0689], ["C", 0.8333, 0.3333, 0.0689], ["C", 0.0, 0.6667, 0.0689], ["C", 0.0, 0.1667, 0.0689], ["Si", 0.1667, 0.5, 0.1104], ["Si", 0.3333, 0.8333, 0.1104], ["Si", 0.1667, 1.0, 0.1104], ["Si", 0.3333, 0.3333, 0.1104], ["Si", 0.5, 0.6667, 0.1104], ["Si", 0.5, 0.1667, 0.1104], ["Si", 0.6667, 0.5, 0.1104], ["Si", 0.8333, 0.8333, 0.1104], ["Si", 0.6667, 1.0, 0.1104], ["Si", 0.8333, 0.3333, 0.1104], ["Si", 0.0, 0.6667, 0.1104], ["Si", 0.0, 0.1667, 0.1104], ["C", 0.1667, 0.6667, 0.1242], ["C", 0.3333, 0.0, 0.1242], ["C", 0.1667, 0.1667, 0.1242], ["C", 0.3333, 0.5, 0.1242], ["C", 0.5, 0.8333, 0.1242], ["C", 0.5, 0.3333, 0.1242], ["C", 0.6667, 0.6667, 0.1242], ["C", 0.8333, 0.0, 0.1242], ["C", 0.6667, 0.1667, 0.1242], ["C", 0.8333, 0.5, 0.1242], ["C", 0.0, 0.8333, 0.1242], ["C", 0.0, 0.3333, 0.1242], ["Si", 0.1667, 0.6667, 0.1656], ["Si", 0.3333, 0.0, 0.1656], ["Si", 0.1667, 0.1667, 0.1656], ["Si", 0.3333, 0.5, 0.1656], ["Si", 0.5, 0.8333, 0.1656], ["Si", 0.5, 0.3333, 0.1656], ["Si", 0.6667, 0.6667, 0.1656], ["Si", 0.8333, 0.0, 0.1656], ["Si", 0.6667, 0.1667, 0.1656], ["Si", 0.8333, 0.5, 0.1656], ["Si", 0.0, 0.8333, 0.1656], ["Si", 0.0, 0.3333, 0.1656], ["C", 1.0, 0.5, 0.1792], ["C", 0.1667, 0.8333, 0.1792], ["C", 0.0, 0.0, 0.1792], ["C", 0.1667, 0.3333, 0.1792], ["C", 0.3333, 0.6667, 0.1792], ["C", 0.3333, 0.1667, 0.1792], ["C", 0.5, 0.5, 0.1792], ["C", 0.6667, 0.8333, 0.1792], ["C", 0.5, 1.0, 0.1792], ["C", 0.6667, 0.3333, 0.1792], ["C", 0.8333, 0.6667, 0.1792], ["C", 0.8333, 0.1667, 0.1792], ["Si", 1.0, 0.5, 0.2208], ["Si", 0.1667, 0.8333, 0.2208], ["Si", 0.0, 0.0, 0.2208], ["Si", 0.1667, 0.3333, 0.2208], ["Si", 0.3333, 0.6667, 0.2208], ["Si", 0.3333, 0.1667, 0.2208], ["Si", 0.5, 0.5, 0.2208], ["Si", 0.6667, 0.8333, 0.2208], ["Si", 0.5, 1.0, 0.2208], ["Si", 0.6667, 0.3333, 0.2208], ["Si", 0.8333, 0.6667, 0.2208], ["Si", 0.8333, 0.1667, 0.2208], ["C", 0.1667, 0.6667, 0.2346], ["C", 0.3333, 0.0, 0.2346], ["C", 0.1667, 0.1667, 0.2346], ["C", 0.3333, 0.5, 0.2346], ["C", 0.5, 0.8333, 0.2346], ["C", 0.5, 0.3333, 0.2346], ["C", 0.6667, 0.6667, 0.2346], ["C", 0.8333, 0.0, 0.2346], ["C", 0.6667, 0.1667, 0.2346], ["C", 0.8333, 0.5, 0.2346], ["C", 0.0, 0.8333, 0.2346], ["C", 0.0, 0.3333, 0.2346], ["H", 0.1667, 0.6667, 0.258], ["H", 0.3333, 0.0, 0.258], ["H", 0.1667, 0.1667, 0.258], ["H", 0.3333, 0.5, 0.258], ["H", 0.5, 0.8333, 0.258], ["H", 0.5, 0.3333, 0.258], ["H", 0.6667, 0.6667, 0.258], ["H", 0.8333, 0.0, 0.258], ["H", 0.6667, 0.1667, 0.258], ["H", 0.8333, 0.5, 0.258], ["H", 0.0, 0.8333, 0.258], ["H", 0.0, 0.3333, 0.258], ["O", 0.854, 0.3322, 0.7444], ["Nb", 0.8965, 0.0143, 0.8273], ["Nb", 0.8223, 0.8093, 0.8831], ["O", 0.6702, 0.3211, 0.9647], ["Nb", 0.3852, 0.9223, 0.7376], ["O", 0.6392, 0.8151, 0.6379], ["O", 0.7523, 0.1441, 0.6956], ["O", 0.457, 0.5628, 0.7382], ["N", 0.985, 0.8296, 0.9132], ["O", 0.1642, 0.6934, 0.9163], ["N", 0.768, 0.9395, 0.8659], ["O", 0.9518, 0.2054, 0.8335], ["N", 0.8426, 0.7042, 0.6389], ["O", 0.5309, 0.1309, 0.7493], ["O", 0.5639, 0.1069, 0.9116], ["Nb", 0.3545, 0.3392, 0.9331], ["O", 0.9435, 0.446, 0.8685], ["Nb", 0.5146, 0.3451, 0.6663], ["O", 0.1665, 0.3326, 0.9637], ["O", 0.0383, 0.1867, 0.6949], ["O", 0.8272, 0.1796, 0.6366], ["Nb", 0.6688, 0.1703, 0.6601], ["O", 0.4301, 0.7805, 0.8233], ["Nb", 0.1682, 0.1891, 0.6672], ["O", 0.0753, 0.7234, 0.6881], ["O", 0.0025, 0.505, 0.6337], ["O", 0.6598, 0.8148, 0.9653], ["O", 0.2408, 0.5562, 0.8538], ["O", 0.5669, 0.7491, 0.689], ["Nb", 0.6915, 0.2847, 0.7653], ["O", 0.8264, 0.5024, 0.9154], ["Nb", 0.1327, 0.9989, 0.9326], ["O", 0.0296, 0.0105, 0.6373], ["O", 0.3091, 0.5802, 0.782], ["O", 0.2829, 0.6216, 0.6929], ["O", 0.7494, 0.6601, 0.8551], ["Nb", 0.7362, 0.5778, 0.8158], ["O", 0.1819, 0.7571, 0.8008], ["O", 0.0389, 0.038, 0.7949], ["N", 0.1671, 0.1873, 0.9182], ["O", 0.0183, 0.4631, 0.8131], ["Nb", 0.7086, 0.0479, 0.8946], ["Nb", 0.5199, 0.6963, 0.9354], ["N", 0.3189, 0.6753, 0.6395], ["Nb", 0.3742, 0.8738, 0.9337], ["O", 0.0164, 0.0075, 0.9656], ["Nb", 0.2159, 0.6122, 0.8129], ["Nb", 0.9712, 0.6566, 0.9363], ["O", 0.3857, 0.5114, 0.916], ["O", 0.727, 0.2174, 0.8002], ["O", 0.2915, 0.9861, 0.9183], ["O", 0.5236, 0.5061, 0.6372], ["Nb", 0.1248, 0.6105, 0.6649], ["O", 0.6363, 0.5114, 0.6885], ["Nb", 0.1048, 0.838, 0.8302], ["Nb", 0.6716, 0.3005, 0.9245], ["N", 0.7338, 0.9251, 0.8038], ["Nb", 0.0147, 0.8437, 0.6669], ["N", 0.571, 0.6052, 0.8018], ["Nb", 0.5457, 0.7846, 0.7938], ["Nb", 0.844, 0.3155, 0.8344], ["O", 0.5453, 0.2144, 0.6872], ["Nb", 0.4965, 0.4681, 0.7696], ["O", 0.7315, 0.4188, 0.8332], ["O", 0.6809, 0.7125, 0.9113], ["O", 0.7208, 0.1668, 0.8621], ["O", 0.3279, 0.1831, 0.9642], ["N", 0.8583, 0.8106, 0.691], ["O", 0.165, 0.0233, 0.6834], ["O", 0.999, 0.5258, 0.9641], ["N", 0.3415, 0.289, 0.7809], ["N", 0.5217, 0.9951, 0.6412], ["Nb", 0.1231, 0.5538, 0.8838], ["O", 0.1488, 0.8047, 0.6367], ["O", 0.4204, 0.9092, 0.6986], ["O", 0.342, 0.1971, 0.6375], ["O", 0.1551, 0.8399, 0.9636], ["O", 0.5127, 0.3322, 0.9157], ["O", 0.2409, 0.724, 0.7425], ["O", 0.1323, 0.7392, 0.859], ["O", 0.1281, 0.3954, 0.7369], ["Nb", 0.6983, 0.6929, 0.6684], ["N", 0.9923, 0.4366, 0.6869], ["N", 0.3629, 0.7091, 0.9598], ["O", 0.0977, 0.4054, 0.9102], ["O", 0.8719, 0.1855, 0.9661], ["O", 0.8697, 0.0437, 0.9157], ["N", 0.6703, 0.4528, 0.775], ["O", 0.3386, 0.3223, 0.6859], ["O", 0.4833, 0.0003, 0.9653], ["O", 0.1578, 0.3156, 0.6369], ["O", 0.2496, 0.9856, 0.7516], ["Nb", 0.2821, 0.5724, 0.7331], ["O", 0.4905, 0.5014, 0.9642], ["O", 0.8483, 0.6683, 0.9656], ["Nb", 0.9411, 0.2861, 0.7097], ["Nb", 0.226, 0.0899, 0.7825], ["N", 0.657, 0.3249, 0.6383], ["O", 0.2661, 0.0235, 0.8183], ["O", 0.825, 0.2456, 0.9154], ["O", 0.9985, 0.9211, 0.8505], ["Nb", 0.0003, 0.2312, 0.9327], ["Nb", 0.4676, 0.8098, 0.6653], ["N", 0.5208, 0.8536, 0.9119], ["O", 0.506, 0.8706, 0.7601], ["O", 0.9241, 0.7221, 0.808]]}, "structure_after_r2scan": {"lattice_angstrom": [[9.228, 5.328, 0.0], [-9.228, 5.328, 0.0], [0.0, 0.0, 45.622]], "sites_fractional": [["Si", 0.9983, 0.4992, 0.5979], ["Si", 0.1634, 0.8278, 0.6008], ["Si", 0.0042, 0.0003, 0.6007], ["Si", 0.1646, 0.3299, 0.6008], ["Si", 0.329, 0.6653, 0.6008], ["Si", 0.3348, 0.1709, 0.601], ["Si", 0.5034, 0.5005, 0.6012], ["Si", 0.6624, 0.8296, 0.601], ["Si", 0.5014, 0.9981, 0.6016], ["Si", 0.6656, 0.3328, 0.6003], ["Si", 0.8348, 0.672, 0.6012], ["Si", 0.8331, 0.1686, 0.6006], ["C", 0.166, 0.6655, 0.5856], ["C", 0.3333, 0.9997, 0.5891], ["C", 0.1674, 0.1665, 0.5864], ["C", 0.3335, 0.4993, 0.5884], ["C", 0.498, 0.8316, 0.587], ["C", 0.5004, 0.3341, 0.5864], ["C", 0.6665, 0.6673, 0.5868], ["C", 0.8331, 0.9988, 0.5888], ["C", 0.6656, 0.1654, 0.5865], ["C", 0.8317, 0.5016, 0.587], ["C", 0.0016, 0.8344, 0.5864], ["C", 0.9999, 0.3322, 0.5864], ["Si", 0.1669, 0.6667, 0.545], ["Si", 0.3334, 0.0, 0.5464], ["Si", 0.1669, 0.1665, 0.5455], ["Si", 0.3335, 0.4998, 0.5461], ["Si", 0.4995, 0.833, 0.5456], ["Si", 0.5, 0.3335, 0.5455], ["Si", 0.6666, 0.6667, 0.5456], ["Si", 0.8332, 0.9995, 0.5462], ["Si", 0.666, 0.1661, 0.5455], ["Si", 0.8324, 0.5005, 0.5456], ["Si", 0.0003, 0.8335, 0.5455], ["Si", 1.0, 0.3327, 0.5453], ["C", 0.1667, 0.5, 0.5318], ["C", 0.3333, 0.8333, 0.5318], ["C", 0.1667, 1.0, 0.5318], ["C", 0.3333, 0.3333, 0.5318], ["C", 0.5, 0.6667, 0.5318], ["C", 0.5, 0.1667, 0.5318], ["C", 0.6667, 0.5, 0.5318], ["C", 0.8333, 0.8333, 0.5318], ["C", 0.6667, 1.0, 0.5318], ["C", 0.8333, 0.3333, 0.5318], ["C", 0.0, 0.6667, 0.5318], ["C", 0.0, 0.1667, 0.5318], ["Si", 0.1667, 0.5, 0.4903], ["Si", 0.3333, 0.8333, 0.4903], ["Si", 0.1667, 1.0, 0.4903], ["Si", 0.3333, 0.3333, 0.4903], ["Si", 0.5, 0.6667, 0.4903], ["Si", 0.5, 0.1667, 0.4903], ["Si", 0.6667, 0.5, 0.4903], ["Si", 0.8333, 0.8333, 0.4903], ["Si", 0.6667, 1.0, 0.4903], ["Si", 0.8333, 0.3333, 0.4903], ["Si", 0.0, 0.6667, 0.4903], ["Si", 0.0, 0.1667, 0.4903], ["C", 0.1667, 0.6667, 0.4765], ["C", 0.3333, 0.0, 0.4765], ["C", 0.1667, 0.1667, 0.4765], ["C", 0.3333, 0.5, 0.4765], ["C", 0.5, 0.8333, 0.4765], ["C", 0.5, 0.3333, 0.4765], ["C", 0.6667, 0.6667, 0.4765], ["C", 0.8333, 0.0, 0.4765], ["C", 0.6667, 0.1667, 0.4765], ["C", 0.8333, 0.5, 0.4765], ["C", 0.0, 0.8333, 0.4765], ["C", 0.0, 0.3333, 0.4765], ["Si", 0.1667, 0.6667, 0.4351], ["Si", 0.3333, 0.0, 0.4351], ["Si", 0.1667, 0.1667, 0.4351], ["Si", 0.3333, 0.5, 0.4351], ["Si", 0.5, 0.8333, 0.4351], ["Si", 0.5, 0.3333, 0.4351], ["Si", 0.6667, 0.6667, 0.4351], ["Si", 0.8333, 0.0, 0.4351], ["Si", 0.6667, 0.1667, 0.4351], ["Si", 0.8333, 0.5, 0.4351], ["Si", 0.0, 0.8333, 0.4351], ["Si", 0.0, 0.3333, 0.4351], ["C", 1.0, 0.5, 0.4214], ["C", 0.1667, 0.8333, 0.4214], ["C", 0.0, 0.0, 0.4214], ["C", 0.1667, 0.3333, 0.4214], ["C", 0.3333, 0.6667, 0.4214], ["C", 0.3333, 0.1667, 0.4214], ["C", 0.5, 0.5, 0.4214], ["C", 0.6667, 0.8333, 0.4214], ["C", 0.5, 1.0, 0.4214], ["C", 0.6667, 0.3333, 0.4214], ["C", 0.8333, 0.6667, 0.4214], ["C", 0.8333, 0.1667, 0.4214], ["Si", 1.0, 0.5, 0.3799], ["Si", 0.1667, 0.8333, 0.3799], ["Si", 0.0, 0.0, 0.3799], ["Si", 0.1667, 0.3333, 0.3799], ["Si", 0.3333, 0.6667, 0.3799], ["Si", 0.3333, 0.1667, 0.3799], ["Si", 0.5, 0.5, 0.3799], ["Si", 0.6667, 0.8333, 0.3799], ["Si", 0.5, 1.0, 0.3799], ["Si", 0.6667, 0.3333, 0.3799], ["Si", 0.8333, 0.6667, 0.3799], ["Si", 0.8333, 0.1667, 0.3799], ["C", 0.1667, 0.6667, 0.3661], ["C", 0.3333, 0.0, 0.3661], ["C", 0.1667, 0.1667, 0.3661], ["C", 0.3333, 0.5, 0.3661], ["C", 0.5, 0.8333, 0.3661], ["C", 0.5, 0.3333, 0.3661], ["C", 0.6667, 0.6667, 0.3661], ["C", 0.8333, 0.0, 0.3661], ["C", 0.6667, 0.1667, 0.3661], ["C", 0.8333, 0.5, 0.3661], ["C", 0.0, 0.8333, 0.3661], ["C", 0.0, 0.3333, 0.3661], ["H", 0.1667, 0.6667, 0.3426], ["H", 0.3333, 0.0, 0.3426], ["H", 0.1667, 0.1667, 0.3426], ["H", 0.3333, 0.5, 0.3426], ["H", 0.5, 0.8333, 0.3426], ["H", 0.5, 0.3333, 0.3426], ["H", 0.6667, 0.6667, 0.3426], ["H", 0.8333, 0.0, 0.3426], ["H", 0.6667, 0.1667, 0.3426], ["H", 0.8333, 0.5, 0.3426], ["H", 0.0, 0.8333, 0.3426], ["H", 0.0, 0.3333, 0.3426], ["Si", 0.0003, 0.5025, 0.0001], ["Si", 0.1631, 0.8332, 0.0], ["Si", 0.0007, 0.0006, 0.0006], ["Si", 0.1665, 0.3328, 0.9998], ["Si", 0.3351, 0.671, 0.9982], ["Si", 0.3312, 0.1674, 0.0], ["Si", 0.499, 0.4999, 0.0004], ["Si", 0.6661, 0.8312, 0.0007], ["Si", 0.4975, 0.9984, 0.0005], ["Si", 0.6668, 0.3302, 0.0007], ["Si", 0.8328, 0.6652, 0.001], ["Si", 0.8378, 0.1676, 0.0014], ["C", 0.1679, 0.6688, 0.0131], ["C", 0.3311, 0.0004, 0.0134], ["C", 0.1663, 0.1676, 0.0143], ["C", 0.3325, 0.5016, 0.0129], ["C", 0.5005, 0.8339, 0.0139], ["C", 0.5003, 0.3329, 0.0132], ["C", 0.6662, 0.6647, 0.014], ["C", 0.8331, 0.9985, 0.0138], ["C", 0.6671, 0.1644, 0.0135], ["C", 0.8319, 0.4978, 0.0141], ["C", 0.9986, 0.8332, 0.0142], ["C", 0.0025, 0.3368, 0.0138], ["Si", 0.1673, 0.6671, 0.0548], ["Si", 0.3324, 0.9998, 0.055], ["Si", 0.1666, 0.1668, 0.0553], ["Si", 0.3327, 0.5005, 0.0547], ["Si", 0.4997, 0.8331, 0.0551], ["Si", 0.5, 0.3333, 0.0551], ["Si", 0.6665, 0.666, 0.0553], ["Si", 0.8331, 0.9994, 0.0553], ["Si", 0.6667, 0.1659, 0.0552], ["Si", 0.8329, 0.4993, 0.0553], ["Si", 0.9999, 0.8334, 0.0554], ["Si", 0.001, 0.3344, 0.0552], ["C", 0.1667, 0.5, 0.0689], ["C", 0.3333, 0.8333, 0.0689], ["C", 0.1667, 1.0, 0.0689], ["C", 0.3333, 0.3333, 0.0689], ["C", 0.5, 0.6667, 0.0689], ["C", 0.5, 0.1667, 0.0689], ["C", 0.6667, 0.5, 0.0689], ["C", 0.8333, 0.8333, 0.0689], ["C", 0.6667, 1.0, 0.0689], ["C", 0.8333, 0.3333, 0.0689], ["C", 0.0, 0.6667, 0.0689], ["C", 0.0, 0.1667, 0.0689], ["Si", 0.1667, 0.5, 0.1104], ["Si", 0.3333, 0.8333, 0.1104], ["Si", 0.1667, 1.0, 0.1104], ["Si", 0.3333, 0.3333, 0.1104], ["Si", 0.5, 0.6667, 0.1104], ["Si", 0.5, 0.1667, 0.1104], ["Si", 0.6667, 0.5, 0.1104], ["Si", 0.8333, 0.8333, 0.1104], ["Si", 0.6667, 1.0, 0.1104], ["Si", 0.8333, 0.3333, 0.1104], ["Si", 0.0, 0.6667, 0.1104], ["Si", 0.0, 0.1667, 0.1104], ["C", 0.1667, 0.6667, 0.1242], ["C", 0.3333, 0.0, 0.1242], ["C", 0.1667, 0.1667, 0.1242], ["C", 0.3333, 0.5, 0.1242], ["C", 0.5, 0.8333, 0.1242], ["C", 0.5, 0.3333, 0.1242], ["C", 0.6667, 0.6667, 0.1242], ["C", 0.8333, 0.0, 0.1242], ["C", 0.6667, 0.1667, 0.1242], ["C", 0.8333, 0.5, 0.1242], ["C", 0.0, 0.8333, 0.1242], ["C", 0.0, 0.3333, 0.1242], ["Si", 0.1667, 0.6667, 0.1656], ["Si", 0.3333, 0.0, 0.1656], ["Si", 0.1667, 0.1667, 0.1656], ["Si", 0.3333, 0.5, 0.1656], ["Si", 0.5, 0.8333, 0.1656], ["Si", 0.5, 0.3333, 0.1656], ["Si", 0.6667, 0.6667, 0.1656], ["Si", 0.8333, 0.0, 0.1656], ["Si", 0.6667, 0.1667, 0.1656], ["Si", 0.8333, 0.5, 0.1656], ["Si", 0.0, 0.8333, 0.1656], ["Si", 0.0, 0.3333, 0.1656], ["C", 1.0, 0.5, 0.1792], ["C", 0.1667, 0.8333, 0.1792], ["C", 0.0, 0.0, 0.1792], ["C", 0.1667, 0.3333, 0.1792], ["C", 0.3333, 0.6667, 0.1792], ["C", 0.3333, 0.1667, 0.1792], ["C", 0.5, 0.5, 0.1792], ["C", 0.6667, 0.8333, 0.1792], ["C", 0.5, 1.0, 0.1792], ["C", 0.6667, 0.3333, 0.1792], ["C", 0.8333, 0.6667, 0.1792], ["C", 0.8333, 0.1667, 0.1792], ["Si", 1.0, 0.5, 0.2208], ["Si", 0.1667, 0.8333, 0.2208], ["Si", 0.0, 0.0, 0.2208], ["Si", 0.1667, 0.3333, 0.2208], ["Si", 0.3333, 0.6667, 0.2208], ["Si", 0.3333, 0.1667, 0.2208], ["Si", 0.5, 0.5, 0.2208], ["Si", 0.6667, 0.8333, 0.2208], ["Si", 0.5, 1.0, 0.2208], ["Si", 0.6667, 0.3333, 0.2208], ["Si", 0.8333, 0.6667, 0.2208], ["Si", 0.8333, 0.1667, 0.2208], ["C", 0.1667, 0.6667, 0.2346], ["C", 0.3333, 0.0, 0.2346], ["C", 0.1667, 0.1667, 0.2346], ["C", 0.3333, 0.5, 0.2346], ["C", 0.5, 0.8333, 0.2346], ["C", 0.5, 0.3333, 0.2346], ["C", 0.6667, 0.6667, 0.2346], ["C", 0.8333, 0.0, 0.2346], ["C", 0.6667, 0.1667, 0.2346], ["C", 0.8333, 0.5, 0.2346], ["C", 0.0, 0.8333, 0.2346], ["C", 0.0, 0.3333, 0.2346], ["H", 0.1667, 0.6667, 0.258], ["H", 0.3333, 0.0, 0.258], ["H", 0.1667, 0.1667, 0.258], ["H", 0.3333, 0.5, 0.258], ["H", 0.5, 0.8333, 0.258], ["H", 0.5, 0.3333, 0.258], ["H", 0.6667, 0.6667, 0.258], ["H", 0.8333, 0.0, 0.258], ["H", 0.6667, 0.1667, 0.258], ["H", 0.8333, 0.5, 0.258], ["H", 0.0, 0.8333, 0.258], ["H", 0.0, 0.3333, 0.258], ["O", 0.843, 0.3116, 0.7443], ["Nb", 0.8822, 0.9835, 0.8277], ["Nb", 0.8136, 0.7863, 0.8843], ["O", 0.6661, 0.3132, 0.9643], ["Nb", 0.3724, 0.8945, 0.7376], ["O", 0.6367, 0.81, 0.6373], ["O", 0.7407, 0.1298, 0.6951], ["O", 0.4491, 0.5327, 0.739], ["N", 0.9806, 0.8166, 0.9134], ["O", 0.1544, 0.6743, 0.9155], ["N", 0.7586, 0.9147, 0.8672], ["O", 0.9347, 0.1738, 0.8331], ["N", 0.8419, 0.7016, 0.6384], ["O", 0.522, 0.1004, 0.7494], ["O", 0.5568, 0.0996, 0.9104], ["Nb", 0.3457, 0.3291, 0.9336], ["O", 0.9324, 0.419, 0.8685], ["Nb", 0.5121, 0.3416, 0.666], ["O", 0.1664, 0.3233, 0.9633], ["O", 0.0255, 0.17, 0.6922], ["O", 0.8241, 0.1788, 0.6362], ["Nb", 0.6651, 0.1664, 0.6596], ["O", 0.4109, 0.7556, 0.8232], ["Nb", 0.1665, 0.1827, 0.666], ["O", 0.0682, 0.7106, 0.6875], ["O", 0.0001, 0.503, 0.6334], ["O", 0.6571, 0.8106, 0.9652], ["O", 0.2254, 0.5241, 0.8543], ["O", 0.5598, 0.7383, 0.6885], ["Nb", 0.6803, 0.2567, 0.7652], ["O", 0.826, 0.4905, 0.915], ["Nb", 0.1297, 0.9869, 0.9328], ["O", 0.0281, 0.0063, 0.6367], ["O", 0.2951, 0.5512, 0.7831], ["O", 0.273, 0.5929, 0.692], ["O", 0.7347, 0.6316, 0.8566], ["Nb", 0.7168, 0.5487, 0.8181], ["O", 0.1565, 0.7202, 0.7994], ["O", 0.0216, 0.0018, 0.7955], ["N", 0.1666, 0.1743, 0.9171], ["O", 0.0039, 0.4303, 0.8129], ["Nb", 0.6985, 0.0306, 0.8954], ["Nb", 0.5154, 0.6823, 0.937], ["N", 0.3169, 0.6717, 0.6391], ["Nb", 0.367, 0.858, 0.9344], ["O", 0.011, 0.007, 0.9647], ["Nb", 0.2015, 0.5847, 0.8133], ["Nb", 0.9664, 0.6428, 0.9369], ["O", 0.3748, 0.5009, 0.9164], ["O", 0.718, 0.1909, 0.8001], ["O", 0.2844, 0.9704, 0.9179], ["O", 0.523, 0.5027, 0.637], ["Nb", 0.1174, 0.5964, 0.6654], ["O", 0.6398, 0.508, 0.6875], ["Nb", 0.0879, 0.8052, 0.83], ["Nb", 0.6638, 0.2889, 0.9242], ["N", 0.7188, 0.8946, 0.8046], ["Nb", 0.0133, 0.8376, 0.6662], ["N", 0.5539, 0.5755, 0.8032], ["Nb", 0.5292, 0.756, 0.7945], ["Nb", 0.8319, 0.2886, 0.8341], ["O", 0.5387, 0.2067, 0.6867], ["Nb", 0.4797, 0.438, 0.7711], ["O", 0.7141, 0.3855, 0.8335], ["O", 0.6705, 0.6928, 0.9125], ["O", 0.7069, 0.1363, 0.862], ["O", 0.3247, 0.1747, 0.964], ["N", 0.8587, 0.8106, 0.6904], ["O", 0.1683, 0.0176, 0.6815], ["O", 0.998, 0.5183, 0.9644], ["N", 0.3215, 0.254, 0.7812], ["N", 0.5207, 0.9912, 0.6403], ["Nb", 0.1115, 0.5273, 0.8843], ["O", 0.1465, 0.8012, 0.6363], ["O", 0.4087, 0.8887, 0.6988], ["O", 0.3406, 0.1962, 0.6368], ["O", 0.1509, 0.8315, 0.9634], ["O", 0.5072, 0.3247, 0.9163], ["O", 0.2319, 0.6953, 0.7417], ["O", 0.1213, 0.706, 0.8578], ["O", 0.1216, 0.372, 0.7358], ["Nb", 0.6985, 0.6898, 0.668], ["N", 0.9828, 0.4194, 0.6865], ["N", 0.3557, 0.6977, 0.9601], ["O", 0.0853, 0.3793, 0.9108], ["O", 0.8649, 0.1777, 0.9662], ["O", 0.8642, 0.0264, 0.9155], ["N", 0.6499, 0.4193, 0.7752], ["O", 0.335, 0.3195, 0.6852], ["O", 0.4816, 0.9924, 0.9647], ["O", 0.1547, 0.311, 0.6364], ["O", 0.2374, 0.9565, 0.7516], ["Nb", 0.2761, 0.5466, 0.7312], ["O", 0.4886, 0.4998, 0.9643], ["O", 0.8435, 0.66, 0.9653], ["Nb", 0.9311, 0.2662, 0.709], ["Nb", 0.2091, 0.0562, 0.7829], ["N", 0.6534, 0.321, 0.6379], ["O", 0.2502, 0.987, 0.8184], ["O", 0.8147, 0.2256, 0.9156], ["O", 0.9813, 0.8864, 0.8507], ["Nb", 0.9901, 0.2081, 0.9338], ["Nb", 0.4678, 0.8046, 0.6637], ["N", 0.5112, 0.8387, 0.9122], ["O", 0.4942, 0.8381, 0.7602], ["O", 0.9031, 0.6888, 0.8084]]}, "definitions": "The barrier for holes is the channel's valence edge less the insulator's, and that for electrons is the insulator's conduction edge less the channel's. By our own rule, the glass's valence edge passes over one filled level for every 20 anions, which in oxides usually puts it 0.2 to 0.7 eV under the highest, and with nitrogen can put it further. Its conduction edge passes over up to as many empty levels that are spread over fewer than ten atoms.", "run_times": ["r²SCAN and HSE06 on the channel's crystal (8 atoms): 8 s on 16 vCPUs (Intel Xeon).", "melt, quench and vibrations of the glass with PET-MAD, 6 runs (101 atoms): 862 to 1,415 s each on 4 vCPUs (AMD EPYC, Intel Xeon).", "r²SCAN relaxation of the glass in the DFT code, 6 runs (101 atoms): 266 to 658 s each on 16 vCPUs (AMD EPYC).", "levels of the glass in the DFT code, once with HSE06 and twice with dielectric-dependent PBE0, 6 runs (101 atoms): 251 to 495 s each on 16 vCPUs (AMD EPYC, Intel Xeon).", "melt and quench of the insulator on the channel with PET-MAD, 10 runs (274 atoms): 786 to 1,863 s each on 16 vCPUs (AMD EPYC, Intel Xeon).", "r²SCAN relaxation of the stack in the DFT code, 10 runs (370 atoms): 234 to 941 s each on 16 vCPUs (AMD EPYC, Intel Xeon)."]}